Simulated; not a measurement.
{"material": "amorphous Si₀.₆Zr₀.₄O₁.₂₂N₀.₅₂ on 4H-SiC", "family": "amorphous insulators on GaN and silicon carbide", "design": {"channel": "4H-SiC", "host": "Si", "guest": "Zr", "share": 0.4, "nitrogen": 0.3}, "what": "one periodic stack of amorphous Si₀.₆Zr₀.₄O₁.₂₂N₀.₅₂ and 4H-SiC(0001), with two interfaces", "formula": "Zr16C120H24N24O56Si144", "method": "Quenched from the melt with the learned potential PET-MAD, and partly relaxed in r²SCAN with the channel's inner planes held. The barriers use this stack's line-up, HSE06 edges for the channel, and dielectric-dependent PBE0 edges for the vibrating glass. The channel is two mirrored halves, whose backs are capped with hydrogen and face each other across a gap.", "check_against_measurements": {"summary": "Barriers for holes were compared with 18 photoemission values from three groups, mostly of simple oxides on GaN. A change of insulator within one group's values was 0.63 eV off, against 1.03 eV for predicting no change, but among the metal oxides alone it was hardly better than predicting no change. Barriers for electrons failed the same check (1.6 eV off, no better than no change), and oxynitrides, the interface's own dipole and the other properties are unchecked.", "properties": {"barrier for holes": {"bar": "missed, with an error in a change of 0.63 eV, where 0.5 was allowed and predicting no change gives 1.03", "least_change_taken_as_resolved": "0.65 eV"}}, "failed": {"barrier for electrons": "an error in a change of 1.63 eV, against a bar of 0.50 and 1.60 for predicting no change"}}, "caveats": ["The hybrid's gaps of these glasses can miss those of real films by about 2 eV either way. Silica's is 9.9 eV against a measured 8.9 (Afanas'ev and Stesmans, 2000), and MgO's barriers on GaN are 2.3 eV for holes and 0.1 for electrons, against a measured 1.2 and 2.8 (Supardan and colleagues, 2019)."], "caution": "Some of these results are doubtful; see the notes after them.", "against_photoemission": "This very pair wasn't compared. In the check's SiO₂ on 4H-SiC, the insulator's conduction edge over the channel's valence edge is 0.13 eV above one group's measured value, and the barrier for holes is 0.88 eV above one group's measured value. Nitrogen moves the valence edge, and this design may miss by another amount.", "quench_ps": 13.8, "barriers_ev": {"electrons": 0.285, "holes": 1.886}, "r2scan_gap_at_one_k_point_ev": 1.823, "largest_force_left_ev_angstrom": 0.067, "structure_from_learned_potential": {"lattice_angstrom": [[9.228, 5.328, 0.0], [-9.228, 5.328, 0.0], [0.0, 0.0, 45.904]], "sites_fractional": [["Si", 0.0006, 0.5001, 0.5987], ["Si", 0.165, 0.8338, 0.5966], ["Si", 0.987, 0.9971, 0.5943], ["Si", 0.1632, 0.3238, 0.6003], ["Si", 0.3319, 0.6669, 0.5964], ["Si", 0.3247, 0.1621, 0.5984], ["Si", 0.497, 0.5027, 0.5988], ["Si", 0.6627, 0.8359, 0.5944], ["Si", 0.4985, 0.0031, 0.5967], ["Si", 0.6627, 0.3398, 0.5984], ["Si", 0.8283, 0.6671, 0.5978], ["Si", 0.83, 0.1697, 0.5945], ["C", 0.1648, 0.6664, 0.5838], ["C", 0.3312, 0.0006, 0.5833], ["C", 0.1604, 0.1622, 0.5837], ["C", 0.3279, 0.4957, 0.585], ["C", 0.4957, 0.8348, 0.5827], ["C", 0.4937, 0.3338, 0.5844], ["C", 0.6626, 0.6671, 0.583], ["C", 0.8272, 0.0022, 0.5804], ["C", 0.6638, 0.1722, 0.5835], ["C", 0.8331, 0.5012, 0.5845], ["C", 0.996, 0.833, 0.5835], ["C", 0.0021, 0.3344, 0.5846], ["Si", 0.1661, 0.6664, 0.5424], ["Si", 0.3331, 0.0004, 0.5423], ["Si", 0.1661, 0.1665, 0.5423], ["Si", 0.3321, 0.4982, 0.5429], ["Si", 0.499, 0.8336, 0.5417], ["Si", 0.4989, 0.3335, 0.5429], ["Si", 0.6658, 0.6661, 0.5421], ["Si", 0.8325, 0.0003, 0.5407], ["Si", 0.6659, 0.1681, 0.5422], ["Si", 0.8333, 0.4999, 0.5428], ["Si", 0.9991, 0.8329, 0.5422], ["Si", 0.0014, 0.334, 0.5427], ["C", 0.1667, 0.5, 0.5285], ["C", 0.3333, 0.8333, 0.5285], ["C", 0.1667, 1.0, 0.5285], ["C", 0.3333, 0.3333, 0.5285], ["C", 0.5, 0.6667, 0.5285], ["C", 0.5, 0.1667, 0.5285], ["C", 0.6667, 0.5, 0.5285], ["C", 0.8333, 0.8333, 0.5285], ["C", 0.6667, 1.0, 0.5285], ["C", 0.8333, 0.3333, 0.5285], ["C", 0.0, 0.6667, 0.5285], ["C", 0.0, 0.1667, 0.5285], ["Si", 0.1667, 0.5, 0.4873], ["Si", 0.3333, 0.8333, 0.4873], ["Si", 0.1667, 1.0, 0.4873], ["Si", 0.3333, 0.3333, 0.4873], ["Si", 0.5, 0.6667, 0.4873], ["Si", 0.5, 0.1667, 0.4873], ["Si", 0.6667, 0.5, 0.4873], ["Si", 0.8333, 0.8333, 0.4873], ["Si", 0.6667, 1.0, 0.4873], ["Si", 0.8333, 0.3333, 0.4873], ["Si", 0.0, 0.6667, 0.4873], ["Si", 0.0, 0.1667, 0.4873], ["C", 0.1667, 0.6667, 0.4736], ["C", 0.3333, 0.0, 0.4736], ["C", 0.1667, 0.1667, 0.4736], ["C", 0.3333, 0.5, 0.4736], ["C", 0.5, 0.8333, 0.4736], ["C", 0.5, 0.3333, 0.4736], ["C", 0.6667, 0.6667, 0.4736], ["C", 0.8333, 0.0, 0.4736], ["C", 0.6667, 0.1667, 0.4736], ["C", 0.8333, 0.5, 0.4736], ["C", 0.0, 0.8333, 0.4736], ["C", 0.0, 0.3333, 0.4736], ["Si", 0.1667, 0.6667, 0.4324], ["Si", 0.3333, 0.0, 0.4324], ["Si", 0.1667, 0.1667, 0.4324], ["Si", 0.3333, 0.5, 0.4324], ["Si", 0.5, 0.8333, 0.4324], ["Si", 0.5, 0.3333, 0.4324], ["Si", 0.6667, 0.6667, 0.4324], ["Si", 0.8333, 0.0, 0.4324], ["Si", 0.6667, 0.1667, 0.4324], ["Si", 0.8333, 0.5, 0.4324], ["Si", 0.0, 0.8333, 0.4324], ["Si", 0.0, 0.3333, 0.4324], ["C", 1.0, 0.5, 0.4188], ["C", 0.1667, 0.8333, 0.4188], ["C", 0.0, 0.0, 0.4188], ["C", 0.1667, 0.3333, 0.4188], ["C", 0.3333, 0.6667, 0.4188], ["C", 0.3333, 0.1667, 0.4188], ["C", 0.5, 0.5, 0.4188], ["C", 0.6667, 0.8333, 0.4188], ["C", 0.5, 1.0, 0.4188], ["C", 0.6667, 0.3333, 0.4188], ["C", 0.8333, 0.6667, 0.4188], ["C", 0.8333, 0.1667, 0.4188], ["Si", 1.0, 0.5, 0.3776], ["Si", 0.1667, 0.8333, 0.3776], ["Si", 0.0, 0.0, 0.3776], ["Si", 0.1667, 0.3333, 0.3776], ["Si", 0.3333, 0.6667, 0.3776], ["Si", 0.3333, 0.1667, 0.3776], ["Si", 0.5, 0.5, 0.3776], ["Si", 0.6667, 0.8333, 0.3776], ["Si", 0.5, 1.0, 0.3776], ["Si", 0.6667, 0.3333, 0.3776], ["Si", 0.8333, 0.6667, 0.3776], ["Si", 0.8333, 0.1667, 0.3776], ["C", 0.1667, 0.6667, 0.3639], ["C", 0.3333, 0.0, 0.3639], ["C", 0.1667, 0.1667, 0.3639], ["C", 0.3333, 0.5, 0.3639], ["C", 0.5, 0.8333, 0.3639], ["C", 0.5, 0.3333, 0.3639], ["C", 0.6667, 0.6667, 0.3639], ["C", 0.8333, 0.0, 0.3639], ["C", 0.6667, 0.1667, 0.3639], ["C", 0.8333, 0.5, 0.3639], ["C", 0.0, 0.8333, 0.3639], ["C", 0.0, 0.3333, 0.3639], ["H", 0.1667, 0.6667, 0.3405], ["H", 0.3333, 0.0, 0.3405], ["H", 0.1667, 0.1667, 0.3405], ["H", 0.3333, 0.5, 0.3405], ["H", 0.5, 0.8333, 0.3405], ["H", 0.5, 0.3333, 0.3405], ["H", 0.6667, 0.6667, 0.3405], ["H", 0.8333, 0.0, 0.3405], ["H", 0.6667, 0.1667, 0.3405], ["H", 0.8333, 0.5, 0.3405], ["H", 0.0, 0.8333, 0.3405], ["H", 0.0, 0.3333, 0.3405], ["Si", 0.0014, 0.5028, 0.0005], ["Si", 0.1782, 0.8436, 0.9996], ["Si", 0.0109, 0.0128, 0.9993], ["Si", 0.1751, 0.3428, 0.9994], ["Si", 0.3418, 0.671, 0.0004], ["Si", 0.3436, 0.1664, 0.9991], ["Si", 0.5025, 0.5026, 0.0012], ["Si", 0.6771, 0.8346, 0.998], ["Si", 0.504, 0.9988, 0.0018], ["Si", 0.6687, 0.3373, 0.9985], ["Si", 0.8432, 0.675, 0.9998], ["Si", 0.8399, 0.1745, 0.9986], ["C", 0.1712, 0.6706, 0.0125], ["C", 0.3395, 0.0024, 0.0157], ["C", 0.1767, 0.1747, 0.0128], ["C", 0.3383, 0.5044, 0.0151], ["C", 0.5102, 0.8342, 0.0137], ["C", 0.505, 0.3371, 0.0135], ["C", 0.6737, 0.6693, 0.0131], ["C", 0.8385, 0.0049, 0.0122], ["C", 0.6716, 0.1718, 0.0127], ["C", 0.8354, 0.5043, 0.0131], ["C", 0.0076, 0.8415, 0.0128], ["C", 0.0056, 0.3383, 0.0137], ["Si", 0.1676, 0.6673, 0.0544], ["Si", 0.3339, 0.0003, 0.0555], ["Si", 0.1686, 0.1682, 0.0542], ["Si", 0.3336, 0.5003, 0.0553], ["Si", 0.5022, 0.833, 0.0548], ["Si", 0.5006, 0.3335, 0.0546], ["Si", 0.6679, 0.6673, 0.0547], ["Si", 0.8338, 0.0008, 0.0541], ["Si", 0.6676, 0.168, 0.0543], ["Si", 0.8329, 0.5005, 0.0547], ["Si", 0.0015, 0.8352, 0.0544], ["Si", 0.0011, 0.3341, 0.0547], ["C", 0.1667, 0.5, 0.0684], ["C", 0.3333, 0.8333, 0.0684], ["C", 0.1667, 1.0, 0.0684], ["C", 0.3333, 0.3333, 0.0684], ["C", 0.5, 0.6667, 0.0684], ["C", 0.5, 0.1667, 0.0684], ["C", 0.6667, 0.5, 0.0684], ["C", 0.8333, 0.8333, 0.0684], ["C", 0.6667, 1.0, 0.0684], ["C", 0.8333, 0.3333, 0.0684], ["C", 0.0, 0.6667, 0.0684], ["C", 0.0, 0.1667, 0.0684], ["Si", 0.1667, 0.5, 0.1097], ["Si", 0.3333, 0.8333, 0.1097], ["Si", 0.1667, 1.0, 0.1097], ["Si", 0.3333, 0.3333, 0.1097], ["Si", 0.5, 0.6667, 0.1097], ["Si", 0.5, 0.1667, 0.1097], ["Si", 0.6667, 0.5, 0.1097], ["Si", 0.8333, 0.8333, 0.1097], ["Si", 0.6667, 1.0, 0.1097], ["Si", 0.8333, 0.3333, 0.1097], ["Si", 0.0, 0.6667, 0.1097], ["Si", 0.0, 0.1667, 0.1097], ["C", 0.1667, 0.6667, 0.1234], ["C", 0.3333, 0.0, 0.1234], ["C", 0.1667, 0.1667, 0.1234], ["C", 0.3333, 0.5, 0.1234], ["C", 0.5, 0.8333, 0.1234], ["C", 0.5, 0.3333, 0.1234], ["C", 0.6667, 0.6667, 0.1234], ["C", 0.8333, 0.0, 0.1234], ["C", 0.6667, 0.1667, 0.1234], ["C", 0.8333, 0.5, 0.1234], ["C", 0.0, 0.8333, 0.1234], ["C", 0.0, 0.3333, 0.1234], ["Si", 0.1667, 0.6667, 0.1646], ["Si", 0.3333, 0.0, 0.1646], ["Si", 0.1667, 0.1667, 0.1646], ["Si", 0.3333, 0.5, 0.1646], ["Si", 0.5, 0.8333, 0.1646], ["Si", 0.5, 0.3333, 0.1646], ["Si", 0.6667, 0.6667, 0.1646], ["Si", 0.8333, 0.0, 0.1646], ["Si", 0.6667, 0.1667, 0.1646], ["Si", 0.8333, 0.5, 0.1646], ["Si", 0.0, 0.8333, 0.1646], ["Si", 0.0, 0.3333, 0.1646], ["C", 1.0, 0.5, 0.1781], ["C", 0.1667, 0.8333, 0.1781], ["C", 0.0, 0.0, 0.1781], ["C", 0.1667, 0.3333, 0.1781], ["C", 0.3333, 0.6667, 0.1781], ["C", 0.3333, 0.1667, 0.1781], ["C", 0.5, 0.5, 0.1781], ["C", 0.6667, 0.8333, 0.1781], ["C", 0.5, 1.0, 0.1781], ["C", 0.6667, 0.3333, 0.1781], ["C", 0.8333, 0.6667, 0.1781], ["C", 0.8333, 0.1667, 0.1781], ["Si", 1.0, 0.5, 0.2194], ["Si", 0.1667, 0.8333, 0.2194], ["Si", 0.0, 0.0, 0.2194], ["Si", 0.1667, 0.3333, 0.2194], ["Si", 0.3333, 0.6667, 0.2194], ["Si", 0.3333, 0.1667, 0.2194], ["Si", 0.5, 0.5, 0.2194], ["Si", 0.6667, 0.8333, 0.2194], ["Si", 0.5, 1.0, 0.2194], ["Si", 0.6667, 0.3333, 0.2194], ["Si", 0.8333, 0.6667, 0.2194], ["Si", 0.8333, 0.1667, 0.2194], ["C", 0.1667, 0.6667, 0.2331], ["C", 0.3333, 0.0, 0.2331], ["C", 0.1667, 0.1667, 0.2331], ["C", 0.3333, 0.5, 0.2331], ["C", 0.5, 0.8333, 0.2331], ["C", 0.5, 0.3333, 0.2331], ["C", 0.6667, 0.6667, 0.2331], ["C", 0.8333, 0.0, 0.2331], ["C", 0.6667, 0.1667, 0.2331], ["C", 0.8333, 0.5, 0.2331], ["C", 0.0, 0.8333, 0.2331], ["C", 0.0, 0.3333, 0.2331], ["H", 0.1667, 0.6667, 0.2565], ["H", 0.3333, 0.0, 0.2565], ["H", 0.1667, 0.1667, 0.2565], ["H", 0.3333, 0.5, 0.2565], ["H", 0.5, 0.8333, 0.2565], ["H", 0.5, 0.3333, 0.2565], ["H", 0.6667, 0.6667, 0.2565], ["H", 0.8333, 0.0, 0.2565], ["H", 0.6667, 0.1667, 0.2565], ["H", 0.8333, 0.5, 0.2565], ["H", 0.0, 0.8333, 0.2565], ["H", 0.0, 0.3333, 0.2565], ["O", 0.3241, 0.8407, 0.9231], ["Si", 0.3657, 0.9772, 0.9466], ["O", 0.8969, 0.6474, 0.7376], ["N", 0.8172, 0.6668, 0.635], ["N", 0.3103, 0.1489, 0.636], ["O", 0.7556, 0.053, 0.8085], ["O", 0.8672, 0.3725, 0.7786], ["O", 0.7013, 0.8203, 0.962], ["N", 0.1877, 0.0635, 0.8465], ["O", 0.2717, 0.7696, 0.8194], ["O", 0.4075, 0.3372, 0.8275], ["N", 0.5378, 0.5336, 0.8707], ["Zr", 0.957, 0.2809, 0.8154], ["Si", 0.0311, 0.0573, 0.929], ["Zr", 0.0733, 0.9222, 0.8834], ["N", 0.0956, 0.5429, 0.9138], ["O", 0.0122, 0.185, 0.9143], ["O", 0.5166, 0.3573, 0.9172], ["Si", 0.8062, 0.0045, 0.644], ["Si", 0.5603, 0.4344, 0.8448], ["O", 0.9435, 0.9824, 0.63], ["Si", 0.2992, 0.4212, 0.7035], ["N", 0.6488, 0.3573, 0.6363], ["Zr", 0.2817, 0.7998, 0.7412], ["O", 0.4898, 0.9723, 0.9673], ["O", 0.1754, 0.0731, 0.9131], ["Si", 0.1221, 0.6362, 0.8057], ["Zr", 0.6482, 0.2496, 0.7721], ["Si", 0.6693, 0.5216, 0.6509], ["N", 0.2462, 0.9387, 0.7757], ["Zr", 0.7513, 0.1536, 0.7071], ["O", 0.3668, 0.657, 0.8609], ["Si", 0.65, 0.0857, 0.831], ["O", 0.1089, 0.2333, 0.8221], ["O", 0.8829, 0.5217, 0.8588], ["O", 0.4738, 0.8281, 0.7324], ["O", 0.4585, 0.1908, 0.7469], ["O", 0.9741, 0.4951, 0.9648], ["O", 0.346, 0.668, 0.632], ["Zr", 0.5242, 0.3778, 0.7181], ["O", 0.6516, 0.443, 0.7597], ["N", 0.3428, 0.2999, 0.6871], ["N", 0.4487, 0.5193, 0.7247], ["N", 0.839, 0.806, 0.6971], ["Si", 0.7706, 0.3517, 0.8694], ["O", 0.5171, 0.9407, 0.8467], ["N", 0.9916, 0.6695, 0.6825], ["O", 0.533, 0.7279, 0.6767], ["N", 0.0804, 0.0513, 0.678], ["O", 0.6132, 0.3313, 0.8598], ["Si", 0.2393, 0.2427, 0.8423], ["Si", 0.3565, 0.797, 0.8505], ["O", 0.8593, 0.1979, 0.9637], ["Si", 0.3716, 0.5237, 0.877], ["O", 0.2011, 0.8654, 0.9647], ["N", 0.1471, 0.3516, 0.7239], ["Si", 0.5498, 0.514, 0.9078], ["Si", 0.2865, 0.0592, 0.7484], ["O", 0.7007, 0.1147, 0.7494], ["O", 0.6694, 0.8631, 0.6298], ["O", 0.1652, 0.2926, 0.6365], ["Zr", 0.0069, 0.8361, 0.6566], ["Zr", 0.4964, 0.1692, 0.6561], ["O", 0.9434, 0.9154, 0.789], ["Si", 0.9252, 0.9891, 0.6978], ["O", 0.8595, 0.6929, 0.9628], ["Si", 0.8755, 0.633, 0.8364], ["N", 0.6872, 0.5169, 0.6894], ["Si", 0.2162, 0.1975, 0.6595], ["Si", 0.8531, 0.657, 0.7034], ["O", 0.6635, 0.3456, 0.9619], ["Si", 0.7948, 0.777, 0.9399], ["Zr", 0.9037, 0.5526, 0.929], ["O", 0.7112, 0.625, 0.9201], ["O", 0.081, 0.4893, 0.8226], ["Zr", 0.7935, 0.6517, 0.773], ["N", 0.3689, 0.1482, 0.9634], ["O", 0.0148, 0.4949, 0.6343], ["O", 0.591, 0.186, 0.6956], ["O", 0.1646, 0.6209, 0.7721], ["N", 0.5098, 0.5249, 0.6373], ["N", 0.1905, 0.375, 0.9618], ["N", 0.6962, 0.7629, 0.7596], ["Si", 0.3523, 0.5204, 0.9502], ["O", 0.4869, 0.1054, 0.9228], ["O", 0.9062, 0.3692, 0.7063], ["Zr", 0.0569, 0.5283, 0.6766], ["O", 0.2765, 0.512, 0.6761], ["O", 0.0437, 0.7473, 0.909], ["O", 0.5755, 0.1516, 0.8089], ["O", 0.356, 0.662, 0.9649], ["N", 0.9248, 0.0589, 0.7314], ["O", 0.2487, 0.3607, 0.8674], ["Zr", 0.5884, 0.7323, 0.7178], ["Zr", 0.8054, 0.9713, 0.7709], ["N", 0.8015, 0.028, 0.6801], ["N", 0.4045, 0.5417, 0.9143], ["O", 0.0166, 0.2505, 0.7712], ["O", 0.2681, 0.9583, 0.7198], ["O", 0.0214, 0.0348, 0.964], ["N", 0.7906, 0.2274, 0.8494], ["O", 0.4856, 0.5049, 0.9655], ["O", 0.159, 0.6147, 0.7177], ["O", 0.5052, 0.0215, 0.6324], ["O", 0.8273, 0.1542, 0.6302], ["Si", 0.0839, 0.1996, 0.7438], ["O", 0.704, 0.5507, 0.8227], ["Zr", 0.1113, 0.9238, 0.8097], ["Zr", 0.0161, 0.3409, 0.9364], ["Si", 0.1865, 0.7206, 0.9062], ["N", 0.9011, 0.8969, 0.9148], ["O", 0.234, 0.7972, 0.8723], ["O", 0.1579, 0.8316, 0.632], ["Zr", 0.033, 0.4413, 0.7455], ["Si", 0.4253, 0.61, 0.6542], ["N", 0.9853, 0.679, 0.8059], ["Si", 0.5125, 0.2457, 0.9413], ["O", 0.2017, 0.1513, 0.7508], ["O", 0.7987, 0.3669, 0.9046], ["O", 0.9338, 0.7922, 0.8497]]}, "structure_after_r2scan": {"lattice_angstrom": [[9.228, 5.328, 0.0], [-9.228, 5.328, 0.0], [0.0, 0.0, 45.904]], "sites_fractional": [["Si", 0.999, 0.4965, 0.5986], ["Si", 0.1644, 0.8311, 0.5967], ["Si", 0.9866, 0.9941, 0.5943], ["Si", 0.1614, 0.3206, 0.6001], ["Si", 0.3307, 0.6635, 0.5969], ["Si", 0.3233, 0.1593, 0.5977], ["Si", 0.4959, 0.4999, 0.5987], ["Si", 0.6615, 0.833, 0.5945], ["Si", 0.4971, 0.9999, 0.5965], ["Si", 0.6614, 0.3362, 0.598], ["Si", 0.8272, 0.6638, 0.5978], ["Si", 0.8289, 0.1662, 0.5948], ["C", 0.1642, 0.6638, 0.5841], ["C", 0.3301, 0.9977, 0.5831], ["C", 0.1588, 0.1598, 0.5834], ["C", 0.3266, 0.4932, 0.5851], ["C", 0.4943, 0.8316, 0.583], ["C", 0.4927, 0.3312, 0.5842], ["C", 0.6618, 0.6648, 0.5831], ["C", 0.8264, 0.9993, 0.5806], ["C", 0.6632, 0.169, 0.5835], ["C", 0.8322, 0.4985, 0.5843], ["C", 0.9953, 0.8303, 0.5836], ["C", 0.0003, 0.3311, 0.5846], ["Si", 0.1662, 0.6659, 0.5425], ["Si", 0.3329, 0.9997, 0.5422], ["Si", 0.1656, 0.166, 0.5422], ["Si", 0.3318, 0.4978, 0.543], ["Si", 0.4986, 0.8331, 0.5419], ["Si", 0.4986, 0.3331, 0.5428], ["Si", 0.6657, 0.6658, 0.5422], ["Si", 0.8322, 0.9999, 0.5407], ["Si", 0.6659, 0.1676, 0.5422], ["Si", 0.8332, 0.4994, 0.5428], ["Si", 0.999, 0.8324, 0.5422], ["Si", 0.001, 0.3333, 0.5427], ["C", 0.1667, 0.5, 0.5285], ["C", 0.3333, 0.8333, 0.5285], ["C", 0.1667, 1.0, 0.5285], ["C", 0.3333, 0.3333, 0.5285], ["C", 0.5, 0.6667, 0.5285], ["C", 0.5, 0.1667, 0.5285], ["C", 0.6667, 0.5, 0.5285], ["C", 0.8333, 0.8333, 0.5285], ["C", 0.6667, 1.0, 0.5285], ["C", 0.8333, 0.3333, 0.5285], ["C", 0.0, 0.6667, 0.5285], ["C", 0.0, 0.1667, 0.5285], ["Si", 0.1667, 0.5, 0.4873], ["Si", 0.3333, 0.8333, 0.4873], ["Si", 0.1667, 1.0, 0.4873], ["Si", 0.3333, 0.3333, 0.4873], ["Si", 0.5, 0.6667, 0.4873], ["Si", 0.5, 0.1667, 0.4873], ["Si", 0.6667, 0.5, 0.4873], ["Si", 0.8333, 0.8333, 0.4873], ["Si", 0.6667, 1.0, 0.4873], ["Si", 0.8333, 0.3333, 0.4873], ["Si", 0.0, 0.6667, 0.4873], ["Si", 0.0, 0.1667, 0.4873], ["C", 0.1667, 0.6667, 0.4736], ["C", 0.3333, 0.0, 0.4736], ["C", 0.1667, 0.1667, 0.4736], ["C", 0.3333, 0.5, 0.4736], ["C", 0.5, 0.8333, 0.4736], ["C", 0.5, 0.3333, 0.4736], ["C", 0.6667, 0.6667, 0.4736], ["C", 0.8333, 0.0, 0.4736], ["C", 0.6667, 0.1667, 0.4736], ["C", 0.8333, 0.5, 0.4736], ["C", 0.0, 0.8333, 0.4736], ["C", 0.0, 0.3333, 0.4736], ["Si", 0.1667, 0.6667, 0.4324], ["Si", 0.3333, 0.0, 0.4324], ["Si", 0.1667, 0.1667, 0.4324], ["Si", 0.3333, 0.5, 0.4324], ["Si", 0.5, 0.8333, 0.4324], ["Si", 0.5, 0.3333, 0.4324], ["Si", 0.6667, 0.6667, 0.4324], ["Si", 0.8333, 0.0, 0.4324], ["Si", 0.6667, 0.1667, 0.4324], ["Si", 0.8333, 0.5, 0.4324], ["Si", 0.0, 0.8333, 0.4324], ["Si", 0.0, 0.3333, 0.4324], ["C", 1.0, 0.5, 0.4188], ["C", 0.1667, 0.8333, 0.4188], ["C", 0.0, 0.0, 0.4188], ["C", 0.1667, 0.3333, 0.4188], ["C", 0.3333, 0.6667, 0.4188], ["C", 0.3333, 0.1667, 0.4188], ["C", 0.5, 0.5, 0.4188], ["C", 0.6667, 0.8333, 0.4188], ["C", 0.5, 1.0, 0.4188], ["C", 0.6667, 0.3333, 0.4188], ["C", 0.8333, 0.6667, 0.4188], ["C", 0.8333, 0.1667, 0.4188], ["Si", 1.0, 0.5, 0.3776], ["Si", 0.1667, 0.8333, 0.3776], ["Si", 0.0, 0.0, 0.3776], ["Si", 0.1667, 0.3333, 0.3776], ["Si", 0.3333, 0.6667, 0.3776], ["Si", 0.3333, 0.1667, 0.3776], ["Si", 0.5, 0.5, 0.3776], ["Si", 0.6667, 0.8333, 0.3776], ["Si", 0.5, 1.0, 0.3776], ["Si", 0.6667, 0.3333, 0.3776], ["Si", 0.8333, 0.6667, 0.3776], ["Si", 0.8333, 0.1667, 0.3776], ["C", 0.1667, 0.6667, 0.3639], ["C", 0.3333, 0.0, 0.3639], ["C", 0.1667, 0.1667, 0.3639], ["C", 0.3333, 0.5, 0.3639], ["C", 0.5, 0.8333, 0.3639], ["C", 0.5, 0.3333, 0.3639], ["C", 0.6667, 0.6667, 0.3639], ["C", 0.8333, 0.0, 0.3639], ["C", 0.6667, 0.1667, 0.3639], ["C", 0.8333, 0.5, 0.3639], ["C", 0.0, 0.8333, 0.3639], ["C", 0.0, 0.3333, 0.3639], ["H", 0.1667, 0.6667, 0.3405], ["H", 0.3333, 0.0, 0.3405], ["H", 0.1667, 0.1667, 0.3405], ["H", 0.3333, 0.5, 0.3405], ["H", 0.5, 0.8333, 0.3405], ["H", 0.5, 0.3333, 0.3405], ["H", 0.6667, 0.6667, 0.3405], ["H", 0.8333, 0.0, 0.3405], ["H", 0.6667, 0.1667, 0.3405], ["H", 0.8333, 0.5, 0.3405], ["H", 0.0, 0.8333, 0.3405], ["H", 0.0, 0.3333, 0.3405], ["Si", 0.9994, 0.4998, 0.0008], ["Si", 0.1751, 0.841, 0.9999], ["Si", 0.0087, 0.009, 0.9997], ["Si", 0.1732, 0.3397, 0.9998], ["Si", 0.3402, 0.6688, 0.0004], ["Si", 0.3416, 0.1639, 0.9994], ["Si", 0.5007, 0.5002, 0.0013], ["Si", 0.6752, 0.8322, 0.9984], ["Si", 0.5009, 0.9954, 0.0016], ["Si", 0.6671, 0.3346, 0.9987], ["Si", 0.8403, 0.6717, 0.0002], ["Si", 0.8376, 0.1709, 0.9989], ["C", 0.1698, 0.6685, 0.0123], ["C", 0.3376, 0.9999, 0.0158], ["C", 0.1747, 0.1717, 0.0129], ["C", 0.337, 0.5026, 0.0151], ["C", 0.5087, 0.8322, 0.0137], ["C", 0.5036, 0.3353, 0.0134], ["C", 0.6714, 0.6666, 0.0132], ["C", 0.8372, 0.0024, 0.0124], ["C", 0.6691, 0.1687, 0.0124], ["C", 0.8338, 0.502, 0.0131], ["C", 0.005, 0.8384, 0.0129], ["C", 0.0036, 0.3355, 0.0138], ["Si", 0.1674, 0.6669, 0.0543], ["Si", 0.3336, 0.9999, 0.0555], ["Si", 0.1684, 0.1677, 0.0543], ["Si", 0.3335, 0.5, 0.0554], ["Si", 0.502, 0.8326, 0.0547], ["Si", 0.5004, 0.3332, 0.0546], ["Si", 0.6673, 0.6667, 0.0547], ["Si", 0.8335, 0.0003, 0.0542], ["Si", 0.6669, 0.1673, 0.0543], ["Si", 0.8325, 0.5, 0.0547], ["Si", 0.001, 0.8345, 0.0545], ["Si", 0.0008, 0.3335, 0.0548], ["C", 0.1667, 0.5, 0.0684], ["C", 0.3333, 0.8333, 0.0684], ["C", 0.1667, 1.0, 0.0684], ["C", 0.3333, 0.3333, 0.0684], ["C", 0.5, 0.6667, 0.0684], ["C", 0.5, 0.1667, 0.0684], ["C", 0.6667, 0.5, 0.0684], ["C", 0.8333, 0.8333, 0.0684], ["C", 0.6667, 1.0, 0.0684], ["C", 0.8333, 0.3333, 0.0684], ["C", 0.0, 0.6667, 0.0684], ["C", 0.0, 0.1667, 0.0684], ["Si", 0.1667, 0.5, 0.1097], ["Si", 0.3333, 0.8333, 0.1097], ["Si", 0.1667, 1.0, 0.1097], ["Si", 0.3333, 0.3333, 0.1097], ["Si", 0.5, 0.6667, 0.1097], ["Si", 0.5, 0.1667, 0.1097], ["Si", 0.6667, 0.5, 0.1097], ["Si", 0.8333, 0.8333, 0.1097], ["Si", 0.6667, 1.0, 0.1097], ["Si", 0.8333, 0.3333, 0.1097], ["Si", 0.0, 0.6667, 0.1097], ["Si", 0.0, 0.1667, 0.1097], ["C", 0.1667, 0.6667, 0.1234], ["C", 0.3333, 0.0, 0.1234], ["C", 0.1667, 0.1667, 0.1234], ["C", 0.3333, 0.5, 0.1234], ["C", 0.5, 0.8333, 0.1234], ["C", 0.5, 0.3333, 0.1234], ["C", 0.6667, 0.6667, 0.1234], ["C", 0.8333, 0.0, 0.1234], ["C", 0.6667, 0.1667, 0.1234], ["C", 0.8333, 0.5, 0.1234], ["C", 0.0, 0.8333, 0.1234], ["C", 0.0, 0.3333, 0.1234], ["Si", 0.1667, 0.6667, 0.1646], ["Si", 0.3333, 0.0, 0.1646], ["Si", 0.1667, 0.1667, 0.1646], ["Si", 0.3333, 0.5, 0.1646], ["Si", 0.5, 0.8333, 0.1646], ["Si", 0.5, 0.3333, 0.1646], ["Si", 0.6667, 0.6667, 0.1646], ["Si", 0.8333, 0.0, 0.1646], ["Si", 0.6667, 0.1667, 0.1646], ["Si", 0.8333, 0.5, 0.1646], ["Si", 0.0, 0.8333, 0.1646], ["Si", 0.0, 0.3333, 0.1646], ["C", 1.0, 0.5, 0.1781], ["C", 0.1667, 0.8333, 0.1781], ["C", 0.0, 0.0, 0.1781], ["C", 0.1667, 0.3333, 0.1781], ["C", 0.3333, 0.6667, 0.1781], ["C", 0.3333, 0.1667, 0.1781], ["C", 0.5, 0.5, 0.1781], ["C", 0.6667, 0.8333, 0.1781], ["C", 0.5, 1.0, 0.1781], ["C", 0.6667, 0.3333, 0.1781], ["C", 0.8333, 0.6667, 0.1781], ["C", 0.8333, 0.1667, 0.1781], ["Si", 1.0, 0.5, 0.2194], ["Si", 0.1667, 0.8333, 0.2194], ["Si", 0.0, 0.0, 0.2194], ["Si", 0.1667, 0.3333, 0.2194], ["Si", 0.3333, 0.6667, 0.2194], ["Si", 0.3333, 0.1667, 0.2194], ["Si", 0.5, 0.5, 0.2194], ["Si", 0.6667, 0.8333, 0.2194], ["Si", 0.5, 1.0, 0.2194], ["Si", 0.6667, 0.3333, 0.2194], ["Si", 0.8333, 0.6667, 0.2194], ["Si", 0.8333, 0.1667, 0.2194], ["C", 0.1667, 0.6667, 0.2331], ["C", 0.3333, 0.0, 0.2331], ["C", 0.1667, 0.1667, 0.2331], ["C", 0.3333, 0.5, 0.2331], ["C", 0.5, 0.8333, 0.2331], ["C", 0.5, 0.3333, 0.2331], ["C", 0.6667, 0.6667, 0.2331], ["C", 0.8333, 0.0, 0.2331], ["C", 0.6667, 0.1667, 0.2331], ["C", 0.8333, 0.5, 0.2331], ["C", 0.0, 0.8333, 0.2331], ["C", 0.0, 0.3333, 0.2331], ["H", 0.1667, 0.6667, 0.2565], ["H", 0.3333, 0.0, 0.2565], ["H", 0.1667, 0.1667, 0.2565], ["H", 0.3333, 0.5, 0.2565], ["H", 0.5, 0.8333, 0.2565], ["H", 0.5, 0.3333, 0.2565], ["H", 0.6667, 0.6667, 0.2565], ["H", 0.8333, 0.0, 0.2565], ["H", 0.6667, 0.1667, 0.2565], ["H", 0.8333, 0.5, 0.2565], ["H", 0.0, 0.8333, 0.2565], ["H", 0.0, 0.3333, 0.2565], ["O", 0.3097, 0.8326, 0.9232], ["Si", 0.3576, 0.9709, 0.9468], ["O", 0.8912, 0.6288, 0.7372], ["N", 0.8162, 0.6601, 0.6351], ["N", 0.3069, 0.1432, 0.6352], ["O", 0.7432, 0.0319, 0.8083], ["O", 0.8599, 0.3527, 0.7788], ["O", 0.6985, 0.8164, 0.9623], ["N", 0.176, 0.0438, 0.8471], ["O", 0.2521, 0.7517, 0.8203], ["O", 0.3958, 0.318, 0.8279], ["N", 0.5257, 0.5176, 0.8706], ["Zr", 0.9458, 0.2603, 0.8157], ["Si", 0.0295, 0.0471, 0.9294], ["Zr", 0.062, 0.903, 0.8846], ["N", 0.0858, 0.528, 0.9144], ["O", 0.0155, 0.1765, 0.9145], ["O", 0.5129, 0.3498, 0.9169], ["Si", 0.8067, 0.9994, 0.644], ["Si", 0.548, 0.4157, 0.8452], ["O", 0.9431, 0.9767, 0.63], ["Si", 0.2952, 0.4047, 0.7037], ["N", 0.6449, 0.3503, 0.6359], ["Zr", 0.273, 0.7794, 0.742], ["O", 0.4795, 0.9618, 0.9674], ["O", 0.1714, 0.0549, 0.9136], ["Si", 0.1079, 0.6124, 0.8061], ["Zr", 0.6397, 0.2281, 0.772], ["Si", 0.6676, 0.5149, 0.6508], ["N", 0.2356, 0.9175, 0.7759], ["Zr", 0.742, 0.141, 0.7059], ["O", 0.3496, 0.635, 0.8603], ["Si", 0.637, 0.0639, 0.831], ["O", 0.0971, 0.2136, 0.8229], ["O", 0.8717, 0.4984, 0.8584], ["O", 0.4661, 0.8043, 0.7348], ["O", 0.4503, 0.172, 0.7476], ["O", 0.9684, 0.4854, 0.9652], ["O", 0.3448, 0.6612, 0.6327], ["Zr", 0.5209, 0.3586, 0.7176], ["O", 0.6475, 0.423, 0.7586], ["N", 0.3403, 0.2859, 0.6866], ["N", 0.4438, 0.4991, 0.7253], ["N", 0.8389, 0.7938, 0.6972], ["Si", 0.7574, 0.3305, 0.8697], ["O", 0.5025, 0.9186, 0.8465], ["N", 0.9905, 0.6583, 0.6822], ["O", 0.5301, 0.7193, 0.6778], ["N", 0.0778, 0.0421, 0.678], ["O", 0.601, 0.313, 0.8603], ["Si", 0.2284, 0.2234, 0.8429], ["Si", 0.3407, 0.7769, 0.851], ["O", 0.854, 0.19, 0.9639], ["Si", 0.3586, 0.5054, 0.8772], ["O", 0.194, 0.8649, 0.9649], ["N", 0.1426, 0.334, 0.7241], ["Si", 0.5417, 0.5052, 0.9078], ["Si", 0.2793, 0.0397, 0.7489], ["O", 0.6947, 0.1025, 0.7477], ["O", 0.6685, 0.8588, 0.63], ["O", 0.1615, 0.2859, 0.6363], ["Zr", 0.0051, 0.8269, 0.6569], ["Zr", 0.4905, 0.1644, 0.6555], ["O", 0.941, 0.9011, 0.7904], ["Si", 0.9218, 0.9765, 0.698], ["O", 0.8517, 0.6835, 0.9629], ["Si", 0.8636, 0.6107, 0.8366], ["N", 0.6847, 0.5047, 0.6891], ["Si", 0.2111, 0.1879, 0.6588], ["Si", 0.8507, 0.6437, 0.703], ["O", 0.663, 0.3436, 0.9614], ["Si", 0.7875, 0.7684, 0.9403], ["Zr", 0.8861, 0.5317, 0.9304], ["O", 0.7023, 0.6183, 0.92], ["O", 0.0713, 0.4679, 0.8232], ["Zr", 0.7888, 0.6275, 0.773], ["N", 0.3686, 0.145, 0.9636], ["O", 0.0116, 0.4883, 0.6342], ["O", 0.5844, 0.1821, 0.6954], ["O", 0.1546, 0.6, 0.7727], ["N", 0.5087, 0.5197, 0.6374], ["N", 0.1878, 0.37, 0.9623], ["N", 0.6943, 0.7424, 0.76], ["Si", 0.3478, 0.5144, 0.9505], ["O", 0.4813, 0.0974, 0.923], ["O", 0.9017, 0.3535, 0.7057], ["Zr", 0.0535, 0.5155, 0.6766], ["O", 0.2761, 0.5003, 0.6767], ["O", 0.0263, 0.7256, 0.9096], ["O", 0.5623, 0.1284, 0.8086], ["O", 0.3541, 0.6575, 0.9648], ["N", 0.9188, 0.0408, 0.7321], ["O", 0.2376, 0.341, 0.8679], ["Zr", 0.5798, 0.7122, 0.7192], ["Zr", 0.8031, 0.9497, 0.7719], ["N", 0.8022, 0.0193, 0.6802], ["N", 0.3948, 0.5296, 0.9143], ["O", 0.0125, 0.2346, 0.7715], ["O", 0.2642, 0.9391, 0.7203], ["O", 0.0196, 0.0285, 0.9644], ["N", 0.776, 0.2055, 0.8495], ["O", 0.4826, 0.5005, 0.9654], ["O", 0.1518, 0.5959, 0.7183], ["O", 0.5031, 0.0186, 0.6323], ["O", 0.8269, 0.1493, 0.6305], ["Si", 0.078, 0.1819, 0.7441], ["O", 0.6923, 0.5313, 0.8231], ["Zr", 0.1052, 0.9007, 0.8111], ["Zr", 0.013, 0.329, 0.9369], ["Si", 0.173, 0.7051, 0.9073], ["N", 0.8966, 0.888, 0.9153], ["O", 0.2203, 0.779, 0.8731], ["O", 0.1581, 0.8295, 0.6322], ["Zr", 0.026, 0.4215, 0.7456], ["Si", 0.4241, 0.6026, 0.6548], ["N", 0.9703, 0.6528, 0.8057], ["Si", 0.5094, 0.2393, 0.9411], ["O", 0.1952, 0.1323, 0.7506], ["O", 0.7857, 0.3497, 0.9049], ["O", 0.9266, 0.7704, 0.8499]]}, "definitions": "The barrier for holes is the channel's valence edge less the insulator's, and that for electrons is the insulator's conduction edge less the channel's. By our own rule, the glass's valence edge passes over one filled level for every 20 anions, which in oxides usually puts it 0.2 to 0.7 eV under the highest, and with nitrogen can put it further. Its conduction edge passes over up to as many empty levels that are spread over fewer than ten atoms.", "notes_on_the_results": {"known_limit": "Against 12 measured cases on GaN and SiC, ten of this method's conduction edges were within about 0.8 eV, as often high as low. MgO's was about 3 eV too low, and that of an oxide of Al and Ti 1.5 eV too high. So a change in the barrier for electrons between insulators was no better than predicting none. "}, "run_times": ["r²SCAN and HSE06 on the channel's crystal (8 atoms): 8 s on 16 vCPUs (Intel Xeon).", "melt, quench and vibrations of the glass with PET-MAD, 6 runs (115 atoms): 2,678 to 3,221 s each on 4 vCPUs (AMD EPYC).", "r²SCAN relaxation of the glass in the DFT code, 6 runs (115 atoms): 115 to 345 s each on 16 vCPUs (AMD EPYC).", "levels of the glass in the DFT code, once with HSE06 and twice with dielectric-dependent PBE0, 6 runs (115 atoms): 220 to 554 s each on 16 vCPUs (AMD EPYC, Intel Xeon).", "melt and quench of the insulator on the channel with PET-MAD, 10 runs (288 atoms): 676 to 1,697 s each on 16 vCPUs (AMD EPYC, Intel Xeon).", "r²SCAN relaxation of the stack in the DFT code, 10 runs (384 atoms): 185 to 578 s each on 16 vCPUs (AMD EPYC, Intel Xeon)."]}